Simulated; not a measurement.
{"formula": "RbNaScF5", "space_group": "C2/c", "property": "orbital make-up of the electronic states", "method": {"name": "r²SCAN, with Löwdin's projections of the states", "program": "our DFT code", "known_error": "In our tests on 61 crystals, our DFT code and VASP agreed within 0.05 eV on a centre and 1 point on a share nine times in ten, but another choice of orbitals often changes a share by 10 to 60% of itself, and typically moves a centre by 0.1 eV, or by 0.3 for an early metal's d and 0.7 for a metal's p."}, "notes": ["Our DFT code projects the states on free atoms' orbitals, made orthogonal by Löwdin's method, and our own script averages over energy, so counts and shares are approximate.", "A shell's centre is the mean energy of the middle 80% of its filled states, over all its element's atoms, and its marks are the means around their 10% and 90% points. Its count includes its share of the bonds, so a formally empty shell has one too.", "What a shell has below the lowest energy that is counted, as in the 2s bands of N, O and F, is left out, so its count can be short.", "Energies are from the valence-band top, and states are counted down to −12 eV, or −17 for Rb 4p. A shell may have gaps between its marks, so its centre is a mean and needn't be a level. Weight in a distant band can pull a mark far out, and the centre too.", "The shares of the highest filled and the lowest empty state are means over any states that are degenerate with them. Those within 0.3 eV can differ, since a flatter band nearby can outweigh that state.", "The rest of the states lies in shells that aren't named, such as most elements' outer s, or in no orbital, as between the atoms. At the lowest empty state it is so large that the named shells are a poor description. Most metals' empty p shells aren't projected on, so their neighbours' counts and shares take in part of that weight.", "The d shell of Sc is wide enough to take in part of the neighbours' states, so its weight in the filled states can be too high.", "These states are calculated without spin–orbit coupling, which would split Rb 4p.", "The remaining notes are on the crystal's structure and ground state.", "The gap of a halide in r²SCAN is typically 25 to 35% too narrow, by our tests."], "structure": {"cell": {"a": 7.056, "b": 10.36, "c": 7.885, "beta": 108.12}, "sites": [["Rb", "4e", 0, 0.334, 0.25], ["Na", "4e", 0, 0.681, 0.25], ["Sc", "4a", 0, 0, 0], ["F", "4e", 0, 0.0535, 0.25], ["F", "8f", 0.086, 0.1806, 0.5797], ["F", "8f", 0.2128, 0.4464, 0.9369]], "relaxed_in": "r²SCAN", "starting_structure": "a calculated one from the Alexandria database"}, "values": {"filled_shells": {"Rb 4p": {"electrons_per_atom": 6.0, "centre_eV": -6.51, "lower_mark_eV": -6.6, "upper_mark_eV": -6.4}, "Sc 3d": {"electrons_per_atom": 1.0, "centre_eV": -1.71, "lower_mark_eV": -2.6, "upper_mark_eV": -0.9}, "F 2p": {"electrons_per_atom": 5.7, "centre_eV": -0.95, "lower_mark_eV": -2.0, "upper_mark_eV": -0.2}}, "shares_within_0.3_eV_of_the_valence_band_top_percent": {"F 2p": 99, "the rest": 1}, "shares_within_0.3_eV_of_the_conduction_band_bottom_percent": {"Sc 3d": 90, "F 2p": 6, "the rest": 4}, "shares_of_the_highest_filled_state_percent": {"F 2p": 99, "the rest": 1}, "shares_of_the_lowest_empty_state_percent": {"Sc 3d": 16, "F 2p": 1, "the rest": 82}}, "ground_state": {"method": "r²SCAN", "program": "our DFT code", "energy_above_hull_meV_per_atom": 48, "magnetic_order": "none"}, "notes_on_the_results": {"notes": ["The highest energy at which Rb 4p holds most of the states is −6.43 eV, and the next band begins 3.25 eV above that."]}, "run_times": {"this_property": ["Our DFT code, r²SCAN single point with density of states (16 atoms, 100 k-points, 800-point k-mesh for the density of states): 46 s on 16 vCPUs (Intel Xeon)."]}}